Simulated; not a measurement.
{"formula": "MgGeO3", "space_group": "C2/c", "property": "Seebeck coefficient against doping and temperature", "of": {"carriers": "holes"}, "method": {"name": "Boltzmann equation at a constant relaxation time, on r²SCAN's bands with spin–orbit coupling", "program": "The DFT code and BoltzTraP2 26.3.1", "known_error": "In our only tests with gaps over 1 eV in r²SCAN, on three oxides and TiCoSb, whose gaps reach 2.2 eV, it fell short of all 14 measured coefficients, typically by a third."}, "notes": ["BoltzTraP2 interpolated the bands from 322 k-points that symmetry leaves distinct, and misses further points near the edges by about 2 meV.", "Each mass is that of one parabolic band with as many holes and the same conductivity or Seebeck coefficient.", "The values without an axis are for grains of all orientations side by side. In so low a symmetry the axes are the conductivity's principal ones, which are found anew at each doping and temperature.", "While one sign of carrier conducts, the coefficient depends on how the relaxation time changes with energy, and not on its length. The second set of values has scattering in proportion to the density of states, which in doped crystals missed measurements by more, nearly always falling short, and sometimes had the wrong sign.", "Doping only moves the Fermi level in the static crystal's bands, which is crude at 10²¹ per cm³. Phonon drag and polarons are left out, and whether the crystal can be so doped or so heated isn't calculated.", "The remaining notes are on the crystal's structure and ground state.", "The gap in r²SCAN is typically 20 to 30% too narrow, by our tests."], "caution": "Some of these results are doubtful; see the notes after them.", "structure": {"cell": {"a": 9.603, "b": 8.932, "c": 5.162, "beta": 100.84}, "sites": [["Mg", "4e", 0, 0.0925, 0.25], ["Mg", "4e", 0, 0.7304, 0.25], ["Ge", "8f", 0.1997, 0.4052, 0.29], ["O", "8f", 0.116, 0.0904, 0.6309], ["O", "8f", 0.1172, 0.2566, 0.1182], ["O", "8f", 0.1389, 0.4302, 0.5982]], "relaxed_in": "r²SCAN", "starting_structure": "a measured one from the Crystallography Open Database"}, "values": {"net_doping_per_cm3": [1e+18, 1e+19, 1e+20, 1e+21], "seebeck_coefficient_microvolt_per_K": {"300 K": [650, 452, 261, 113], "600 K": [753, 555, 358, 173], "900 K": [792, 593, 395, 199]}, "seebeck_coefficient_with_scattering_by_density_of_states_microvolt_per_K": {"300 K": [581, 384, 195, 55], "600 K": [686, 488, 293, 125], "900 K": [746, 548, 351, 168]}, "seebeck_coefficient_by_axis_microvolt_per_K": {"best conducting": {"300 K": [657, 459, 268, 122], "600 K": [763, 565, 368, 182], "900 K": [799, 601, 402, 205]}, "second": {"300 K": [619, 421, 228, 63], "600 K": [694, 496, 299, 108], "900 K": [732, 533, 335, 161]}, "third": {"300 K": [639, 441, 248, 84], "600 K": [716, 518, 321, 130], "900 K": [753, 555, 357, 138]}}, "conductivity_over_relaxation_time_1e18_per_ohm_m_s": {"300 K": [0.013, 0.13, 1.3, 12], "600 K": [0.012, 0.12, 1.2, 11], "900 K": [0.01, 0.1, 1.0, 9.7]}, "conductivity_over_relaxation_time_by_axis_1e18_per_ohm_m_s": {"best conducting": {"300 K": [0.03, 0.3, 3.0, 30], "600 K": [0.029, 0.29, 2.9, 29], "900 K": [0.027, 0.27, 2.7, 26]}, "second": {"300 K": [0.0051, 0.051, 0.49, 3.2], "600 K": [0.0032, 0.032, 0.31, 2.3], "900 K": [0.0021, 0.021, 0.21, 1.7]}, "third": {"300 K": [0.0036, 0.036, 0.36, 2.9], "600 K": [0.0027, 0.027, 0.26, 2.2], "900 K": [0.002, 0.02, 0.19, 1.6]}}, "fermi_level_below_the_valence_band_top_eV": {"300 K": [-0.13, -0.07, 0.0, 0.1], "600 K": [-0.32, -0.2, -0.08, 0.07], "900 K": [-0.53, -0.36, -0.17, 0.02]}, "conductivity_mass_in_electron_masses": {"300 K": [2.2, 2.2, 2.2, 2.4], "600 K": [2.4, 2.4, 2.4, 2.6], "900 K": [2.7, 2.7, 2.8, 2.9]}, "seebeck_mass_in_electron_masses": {"300 K": [3.4, 3.4, 3.4, 4.2], "600 K": [3.7, 3.7, 3.8, 3.8], "900 K": [3.4, 3.4, 3.3, 3.2]}, "highest_power_factor_over_relaxation_time_1e10_W_per_m_K2_s": {"300 K": 15, "600 K": 33, "900 K": 38}, "doping_at_that_power_factor_per_cm3": {"300 K": 1e+21, "600 K": 1e+21, "900 K": 1e+21}, "seebeck_coefficient_at_that_power_factor_microvolt_per_K": {"300 K": 113, "600 K": 173, "900 K": 199}, "gap_of_these_bands_eV": 3.45}, "ground_state": {"method": "r²SCAN", "program": "dft", "energy_above_hull_meV_per_atom": 0, "magnetic_order": "none"}, "notes_on_the_results": {"notes": ["The bands have a gap of 3.45 eV, against a gap of 3.45 eV without spin–orbit coupling.", "Within 0.3 eV of their top, the valence bands have maxima at the zone-boundary point k = (1, 0, 0) (one valley). Here k is in the reciprocal axes of the conventional cell. Valleys with a barrier of under 15 meV between them count as one.", "The highest power factor is sought among the dopings of 10¹⁷ to 10²¹ per cm³ that give the coefficient the carriers' own sign, and leave the Fermi level within 0.5 eV of the gap. At 300, 600 and 900 K it is still rising at one of those limits."]}, "run_times": {"this_property": ["r²SCAN+SOC single point with band energies, 4 runs (20 atoms, 48 k-points): from 44 s (bands at 42 k-points) to 4.0 min (bands at 130 k-points) on 16 vCPUs (AMD EPYC), summing to 7.2 min.", "BoltzTraP2, band interpolation and Boltzmann transport (20 atoms, 9 bands, 322 irreducible k-points): 5 s on 4 vCPUs (Intel Xeon).", "BoltzTraP2, band interpolation and search for valleys (20 atoms, 9 bands, 322 irreducible k-points): 3 s on 4 vCPUs (Intel Xeon).", "Together these used 1.9 vCPU-hours."]}}